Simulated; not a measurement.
{"formula": "Li2CuF6", "space_group": "Pnnm", "property": "Bader charges", "method": {"name": "r²SCAN, with Bader's analysis of the density", "program": "our DFT code", "known_error": "In our tests on over 100 crystals, our DFT code's and VASP's mean charges of an element differed by 0.01 e in the median, and by about 0.3 e at most, in perchlorates, where our DFT code's match a calculation with all the electrons."}, "notes": ["Sites are numbered by element in the order of the structure's list, and are given only where an element's atoms differ by 0.05 e or more.", "A Bader charge is not an oxidation state: in a salt it's usually smaller, and in an alloy it also counts how the atoms share the space.", "Our own script averages the atoms' charges, and gives any maximum of the density on a bond between two like atoms of a non-metal or metalloid to those atoms.", "The remaining notes are on the crystal's structure and ground state.", "r²SCAN can choose the wrong magnetic order, or give one to a crystal that really has none."], "caution": "The crystal's structure or ground state is in some doubt; see the notes after the results.", "values": {"mean_charges_e": {"Li": 0.92, "Cu": 1.83, "F": -0.61}, "charges_of_unlike_sites_e": {"F1": -0.54, "F2": -0.65}, "mean_basin_volumes_Å3": {"Li": 3.0, "Cu": 6.3, "F": 13.9}}, "structure": {"cell": {"a": 4.703, "b": 4.889, "c": 8.344}, "sites": [["Li", "4e", 0, 0, 0.2073], ["Cu", "2c", 0, 0.5, 0], ["F", "4g", 0.2117, 0.2059, 0], ["F", "8h", 0.2166, 0.6671, 0.1582]], "relaxed_in": "r²SCAN", "starting_structure": "a calculated one from the Alexandria database"}, "ground_state": {"method": "r²SCAN", "program": "our DFT code", "energy_above_hull_meV_per_atom": 24, "magnetic_order": "antiferromagnetic", "kind_of_order_is_decided_in_this_method": false}, "notes_on_the_results": {"notes": ["The remaining notes are on the crystal's structure and ground state.", "The crystal's relaxation began in space group P2_1/c with 18 atoms in the primitive cell, and ended within 0.03 Å of the higher symmetry of space group Pnnm.", "The magnetic order is undecided, since the lowest states are too close to rank with confidence.", "Without a U, the gap in r²SCAN of a compound with moments on an open d shell can be several times too narrow."]}, "run_times": {"this_property": ["Our DFT code, r²SCAN single point with Bader charges (36 atoms, 96 k-points, spin-polarised): 47 s on 16 vCPUs (AMD EPYC)."]}}